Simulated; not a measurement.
{"formula": "Sc3HfSb4", "space_group": "Cmmm", "property": "optical response and colour of a metal", "method": {"name": "r²SCAN+rVV10", "program": "dft", "known_error": "In our tests on 21 metals, its reflectance near 633 nm missed the measured one by 4 percentage points in the median, but by 19 to 28 in copper, TiN and AuAl₂, and in an earlier test by 38 in VN."}, "notes": ["The spectrum is that of independent particles, without local fields or spin–orbit coupling. The free electrons' damping isn't calculated, but taken as 0.1 eV. The transitions between bands are smeared by 0.1 eV, and their lifetimes, which would smooth peaks and dips, are left out.", "A reflectance is a flat surface's at normal incidence, and the colour is that of its mirror reflection in daylight. They and ε are means over polarisations. The film is free-standing and has that mean ε, and the sunlight is AM1.5G. The sphere is far smaller than the wavelength, and a value for a range is a mean over photon energy.", "The lowest plasmon is taken as the first energy at which ε₁ rises through zero with an ε₂ under 2, or under 5 if that zero is sharp. The strongest peak of energy loss can lie far higher. Over 8 eV ε₁ often grazes zero, so the plasmon can be many eV wide, and another zero could have counted. Its energy hasn't been tested against measurement."], "structure": {"cell": {"a": 8.258, "b": 11.655, "c": 4.117}, "sites": [["Sc", "2a", 0, 0, 0], ["Sc", "4f", 0.25, 0.25, 0.5], ["Hf", "2b", 0.5, 0, 0], ["Sb", "4h", 0.2516, 0, 0.5], ["Sb", "4i", 0, 0.2509, 0]], "relaxed_in": "r²SCAN+rVV10", "starting_structure": "a calculated one from the Alexandria database"}, "values": {"unscreened_plasma_energy_of_free_electrons_eV": 3.74, "least_unscreened_plasma_energy_over_polarisations_eV": 3.68, "polarisation_of_plasmon_and_onset": "none, as they are those of the mean ε", "lowest_plasmon_eV": 16.34, "interband_onset_eV": null, "reflectance_percent": {"450 nm": 43, "550 nm": 45, "633 nm": 42, "650 nm": 42}, "permittivity_at_633_nm": {"ε1": 10, "ε2": 14}, "interband_ε2": {"0.5 eV": 8.9, "0.75 eV": 11, "1 eV": 10, "1.25 eV": 11, "1.5 eV": 12, "2 eV": 14, "3 eV": 14, "5 eV": 8.0}, "colour_CIELAB": {"L*": 72, "a*": -2, "b*": 2, "C*": 3}, "sunlight_absorbed_by_an_opaque_piece_percent": 56, "daylight_through_a_10_nm_film_percent": 28, "width_of_hyperbolic_range_eV": 0.0, "absorption_of_a_small_sphere_in_water_um2_per_um3": {"400 to 700 nm": 12, "700 to 1350 nm": 6.4}, "mean_interband_ε2_from_800_to_2500_nm": 11}, "ground_state": {"method": "r²SCAN+rVV10", "program": "dft", "energy_above_hull_meV_per_atom": 24, "magnetic_order": "none"}, "notes_on_the_results": {"notes": ["The free electrons' plasma energy is 3.74 eV (3.7 along a, 3.7 along b and 3.8 along c). The mean ε₁ first rises through zero at 0.89 eV, but with an ε₂ of 13 that is too damped to count as a plasmon. The lowest zero that is sharp, or has little loss, is the plasmon at 16.34 eV.", "Up to 8 eV, the mean ε₂ of the transitions between bands has local peaks of 16 at 2.2 eV and 7.7 at 6.6 eV. It is already over 1 at 0.3 eV, the lowest energy that is looked at, so no onset is given. A clear window, in which it stays under 1 just above the plasmon, is looked for only where the plasmon lies under 5 eV.", "Between 0.5 and 5 eV, a small sphere of it in water absorbs with its most prominent peak at 0.96 eV, where its cross-section for each volume is 7.2 μm² per μm³ and ε is 1.4 + 12i for the polarisation that absorbs most. By 5 eV that cross-section has risen further, to 65. The sphere's plasmon needs ε₁ near −3.5 and a small ε₂.", "From 6.00 eV to 6.26 eV, ε₁ is negative for one polarisation and positive for another, and that is the widest of several such stretches. But to count as hyperbolic it has to be larger in size than ε₂ in both, and no such range is 0.05 eV wide. Within that stretch it comes nearest at 6.08 eV, where ε is 0.12 + 6.1i along a, 0.18 + 6.4i along b and −0.26 + 6.0i along c."]}, "run_times": {"this_property": ["r²SCAN+rVV10 single point with independent-particle optics (8 atoms, 324 k-points, 137 bands, k·p interpolation between the k-points): 2.1 min on 4 vCPUs (AMD EPYC)."]}}